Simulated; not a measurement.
{"material": "amorphous H₃₈C₃₁Si₃₁ at 1.929 g/cm³", "family": "covalent amorphous films", "design": {"base": "C", "second": "H", "second_percent": 38, "third": "Si", "third_percent": 31, "fourth": null, "fourth_percent": 0, "packing": 86}, "nominal_atomic_percent": {"C": 31.0, "H": 38.0, "Si": 31.0}, "method": "One cell of this glass, which learned potentials quenched from the melt and DFT then relaxed. One cell's values scatter about the glass's. Springs hindered gas molecules from forming while it was hot, and where there is Si they also hinder any O from bonding to C or H. The density is an input. So fast a quench leaves far more dangling bonds than a real film has, and the composition may really crystallise or unmix. VASP then calculated the cells in r²SCAN+rVV10 at one k-point, without spin. A learned potential proposes how the ions follow a strain or a field, and directions in which it slides are pinned. That can leave one cell's modulus a fifth too high. The moduli are Voigt's averages, an upper bound. Neighbours are counted within 0.4 Å of the sum of their covalent radii but not across four-membered rings, and their means are over the atoms other than hydrogen. The mean bond length averages each kind of bond's median, and leaves out bonds to hydrogen. The formation energy is from the elements' crystals and molecules, with no correction. The electrons' responses are plain r²SCAN's. The spectrum is of independent electrons on a finer mesh, with the empty bands raised by HSE06's shift. The index is at 633 nm, from ε∞ in a finite field, with that spectrum's dispersion.", "check_against_measurements": {"summary": "Against measurements on deposited films, at their measured densities, this method's mean error, and its root-mean-square error in a change, were: Young's modulus 15% high and 31% (9 cases, and 4 with no value); index 31% high and 76% (10 cases, and 7 with no value); dielectric constant κ 4% low and 23% (13 cases, and 1 with no value). Over amorphous materials of all sorts, they were 1% high and 2% for 50 bond lengths, and 1% high and 13% for 53 coordination numbers. The index did no better than predicting no change. No formation energy or thermal conductivity was compared.", "properties": {"Young's modulus": {"bar": "missed, with an error in a change of 31%, against a bar of 22% and 143% for predicting no change", "least_change_taken_as_resolved": "37%"}, "dielectric constant κ": {"bar": "missed, with an error in a change of 23%, against a bar of 15% and 40% for predicting no change", "least_change_taken_as_resolved": "27%"}, "mean bond length": {"bar": "missed, with an error in a change of 2.7% among films, against a bar of 2% and 22% for predicting no change", "least_change_taken_as_resolved": "4%"}, "mean coordination number": {"bar": "missed, with an error in a change of 13% (15% among films), against a bar of 10% and 69% for predicting no change", "least_change_taken_as_resolved": "17%"}}, "failed": {"refractive index": "an error in a change of 76%, against a bar of 3.5% and 18% for predicting no change"}}, "atoms_in_the_cell": {"C": 43, "H": 52, "Si": 43}, "density_g_per_cm3": 1.929, "youngs_modulus_gpa": 109.603, "mean_coordination": 3.942, "mean_bond_length_angstrom": 1.904, "formation_energy_ev_per_atom": 0.0, "pressure_gpa": -2.748, "refractive_index": 2.2, "bulk_modulus_gpa": 60.996, "shear_modulus_gpa": 45.648, "electronic_dielectric_constant": 4.502, "hse06_gap_between_levels_at_gamma_ev": 2.208, "failures": ["It gave no ions' response. The learned potential, which proposes the ions' moves, kept sliding into other minima."], "structure_from_the_learned_potential": {"cubic_cell_side_angstrom": 11.521, "positions_angstrom": {"C": [[3.539, 1.569, 11.073], [8.704, 6.914, 5.34], [3.883, 1.066, 7.923], [3.124, 6.229, 7.614], [6.023, 6.768, 6.711], [5.6, 3.959, 11.114], [3.536, 3.414, 3.584], [9.871, 2.082, 2.906], [2.525, 0.887, 4.902], [8.663, 3.655, 0.654], [7.182, 11.28, 2.883], [11.032, 0.825, 5.882], [2.751, 3.636, 9.493], [9.306, 9.878, 4.382], [0.051, 3.793, 11.183], [6.613, 9.491, 5.542], [6.651, 2.752, 2.731], [4.315, 0.714, 2.489], [1.355, 1.932, 1.925], [0.855, 1.625, 9.056], [5.345, 10.784, 9.741], [7.015, 7.931, 3.383], [11.362, 4.769, 2.41], [5.19, 6.941, 9.543], [5.283, 4.101, 8.141], [8.725, 9.063, 9.424], [6.528, 1.176, 0.303], [7.799, 5.442, 9.452], [11.509, 7.177, 0.223], [8.415, 1.361, 5.068], [10.372, 3.986, 5.375], [5.43, 5.463, 2.707], [11.4, 10.764, 2.206], [1.838, 5.687, 4.83], [2.838, 3.433, 6.542], [8.507, 5.058, 3.257], [5.198, 1.566, 5.174], [4.052, 9.254, 7.238], [10.2, 7.773, 2.93], [2.788, 4.47, 0.921], [7.063, 4.073, 5.451], [7.014, 1.714, 7.614], [10.434, 1.095, 0.053]], "H": [[0.838, 6.702, 11.251], [0.663, 10.654, 2.957], [10.387, 0.234, 8.739], [0.151, 8.256, 0.221], [8.381, 8.577, 10.336], [11.292, 4.851, 11.105], [5.973, 7.623, 9.892], [4.261, 8.423, 4.668], [8.06, 5.996, 8.549], [2.376, 11.046, 0.959], [8.964, 10.797, 6.915], [10.6, 6.986, 11.167], [5.465, 10.246, 1.022], [0.378, 6.081, 7.091], [10.034, 2.353, 7.868], [1.755, 3.27, 6.613], [7.445, 0.703, 11.451], [9.733, 8.731, 9.178], [8.339, 4.498, 9.414], [3.413, 7.142, 2.951], [8.178, 6.028, 10.292], [2.744, 10.52, 9.202], [1.693, 8.436, 4.116], [10.708, 4.027, 6.418], [8.721, 10.144, 9.573], [0.217, 4.266, 8.509], [7.842, 2.252, 8.085], [5.221, 9.987, 10.478], [5.865, 3.156, 10.398], [9.47, 2.81, 9.717], [6.979, 10.024, 6.422], [9.563, 0.432, 0.151], [8.536, 4.657, 0.225], [0.994, 3.035, 4.354], [8.057, 8.817, 8.598], [4.592, 5.02, 5.516], [0.883, 10.183, 4.854], [11.206, 8.31, 5.699], [4.347, 7.04, 10.232], [1.551, 7.99, 6.325], [7.237, 0.647, 7.693], [0.341, 10.604, 10.172], [6.864, 6.899, 7.413], [10.997, 6.302, 4.598], [6.787, 7.021, 0.855], [2.973, 9.127, 7.066], [4.775, 7.936, 1.66], [0.332, 10.404, 1.274], [9.013, 9.799, 1.516], [1.273, 6.982, 2.418], [1.511, 10.953, 6.959], [6.342, 10.658, 9.309]], "Si": [[3.187, 4.435, 5.067], [10.006, 8.171, 4.868], [9.595, 3.897, 2.291], [3.932, 4.62, 2.261], [5.889, 11.515, 1.668], [6.756, 4.433, 3.481], [11.092, 1.345, 7.684], [1.708, 6.546, 6.604], [4.519, 7.367, 7.786], [7.442, 9.8, 3.876], [5.447, 2.163, 8.454], [9.945, 2.846, 11.118], [9.973, 9.645, 2.63], [8.564, 6.902, 3.366], [4.022, 10.723, 8.451], [6.823, 2.978, 0.834], [9.356, 11.321, 5.58], [6.969, 7.663, 5.344], [1.126, 11.431, 5.599], [11.401, 0.486, 10.121], [5.902, 4.922, 6.578], [6.911, 2.133, 5.809], [11.272, 6.614, 1.992], [5.262, 1.002, 10.492], [11.154, 1.097, 1.86], [2.172, 7.105, 3.72], [10.076, 2.193, 4.823], [1.116, 3.766, 1.255], [4.993, 2.217, 3.422], [3.69, 3.586, 11.138], [5.937, 7.118, 2.092], [0.107, 4.995, 4.319], [2.885, 0.904, 1.187], [4.172, 0.071, 4.332], [7.981, 1.339, 3.241], [5.949, 5.18, 9.655], [0.907, 3.492, 9.568], [2.057, 2.231, 3.643], [2.756, 1.749, 9.307], [3.427, 4.491, 8.009], [3.612, 1.761, 6.226], [4.76, 9.567, 5.508], [8.753, 5.009, 5.141]]}}, "structure_relaxed_by_dft": {"cubic_cell_side_angstrom": 11.521, "positions_angstrom": {"C": [[3.53, 1.582, 11.07], [8.706, 6.91, 5.343], [3.877, 1.057, 7.909], [3.115, 6.24, 7.61], [6.019, 6.76, 6.7], [5.62, 3.951, 11.1], [3.546, 3.418, 3.58], [9.891, 2.079, 2.896], [2.523, 0.882, 4.895], [8.675, 3.634, 0.65], [7.191, 11.278, 2.872], [11.035, 0.805, 5.894], [2.77, 3.639, 9.485], [9.318, 9.876, 4.378], [0.069, 3.776, 11.178], [6.611, 9.493, 5.539], [6.665, 2.753, 2.727], [4.318, 0.708, 2.482], [1.369, 1.93, 1.918], [0.854, 1.637, 9.022], [5.326, 10.79, 9.739], [7.028, 7.935, 3.392], [11.375, 4.761, 2.402], [5.191, 6.939, 9.537], [5.288, 4.101, 8.132], [8.648, 9.056, 9.654], [6.515, 1.177, 0.294], [7.806, 5.421, 9.431], [11.439, 7.155, 0.212], [8.425, 1.355, 5.063], [10.388, 3.977, 5.377], [5.446, 5.465, 2.712], [11.417, 10.765, 2.209], [1.851, 5.701, 4.802], [2.848, 3.451, 6.529], [8.53, 5.058, 3.257], [5.199, 1.561, 5.177], [4.065, 9.242, 7.229], [10.222, 7.777, 2.947], [2.809, 4.49, 0.914], [7.078, 4.06, 5.451], [7.019, 1.724, 7.62], [10.46, 1.078, 0.026]], "H": [[0.797, 6.732, 11.237], [0.682, 10.662, 2.964], [10.288, 0.311, 8.767], [0.001, 8.247, 0.194], [8.26, 8.661, 10.594], [11.308, 4.836, 11.109], [5.974, 7.613, 9.911], [4.279, 8.376, 4.664], [8.074, 5.936, 8.502], [2.374, 11.038, 0.942], [8.952, 10.782, 6.912], [10.542, 6.896, 11.157], [5.461, 10.238, 1.015], [0.364, 6.098, 7.057], [10.055, 2.431, 7.841], [1.756, 3.314, 6.584], [7.423, 0.69, 11.425], [9.64, 8.647, 9.454], [8.34, 4.468, 9.434], [3.41, 7.228, 2.957], [8.193, 6.04, 10.25], [2.727, 10.515, 9.179], [1.6, 8.437, 4.073], [10.712, 4.011, 6.427], [8.706, 10.144, 9.723], [0.23, 4.292, 8.505], [7.826, 2.295, 8.1], [5.203, 9.997, 10.482], [5.861, 3.138, 10.376], [9.497, 2.813, 9.687], [6.946, 10.042, 6.427], [9.586, 0.412, 0.134], [8.553, 4.641, 0.223], [1.005, 3.034, 4.351], [7.977, 8.789, 8.836], [4.609, 5.068, 5.475], [0.874, 10.17, 4.85], [11.227, 8.284, 5.701], [4.339, 7.028, 10.225], [1.556, 8.012, 6.309], [7.262, 0.658, 7.707], [0.298, 10.587, 10.043], [6.859, 6.915, 7.406], [11.003, 6.278, 4.571], [6.798, 7.046, 0.854], [2.983, 9.108, 7.06], [4.767, 7.936, 1.676], [0.353, 10.413, 1.272], [9.035, 9.785, 1.491], [1.306, 6.968, 2.33], [1.533, 10.921, 6.969], [6.332, 10.682, 9.313]], "Si": [[3.219, 4.46, 5.058], [10.015, 8.171, 4.874], [9.613, 3.892, 2.287], [3.94, 4.632, 2.264], [5.892, 11.509, 1.665], [6.775, 4.435, 3.489], [11.09, 1.398, 7.663], [1.705, 6.56, 6.588], [4.523, 7.367, 7.781], [7.45, 9.807, 3.881], [5.434, 2.162, 8.442], [9.958, 2.835, 11.102], [9.99, 9.637, 2.621], [8.577, 6.9, 3.38], [4.014, 10.716, 8.433], [6.835, 2.975, 0.834], [9.356, 11.317, 5.579], [6.97, 7.663, 5.345], [1.14, 11.411, 5.611], [11.375, 0.477, 10.052], [5.93, 4.915, 6.585], [6.923, 2.125, 5.809], [11.262, 6.605, 1.988], [5.243, 1.001, 10.491], [11.173, 1.095, 1.84], [2.134, 7.125, 3.67], [10.085, 2.185, 4.815], [1.134, 3.762, 1.251], [5.006, 2.216, 3.42], [3.698, 3.582, 11.131], [5.947, 7.13, 2.098], [0.123, 4.971, 4.313], [2.888, 0.896, 1.181], [4.174, 0.072, 4.325], [7.994, 1.333, 3.236], [5.949, 5.177, 9.644], [0.93, 3.507, 9.558], [2.07, 2.229, 3.637], [2.761, 1.752, 9.294], [3.428, 4.501, 8.001], [3.605, 1.768, 6.22], [4.749, 9.543, 5.488], [8.769, 5.007, 5.15]]}}, "run_times": ["melt and quenches on learned NEPs in LAMMPS, and an anneal on PET-MAD-S 1.6, 6 runs (136 to 138 atoms): 5,740 to 8,972 s each on 4 vCPUs (AMD EPYC).", "r²SCAN+rVV10 relaxation in VASP, 6 runs (136 to 138 atoms): 414 to 1,141 s each on 16 vCPUs (AMD EPYC, Intel Xeon).", "r²SCAN response to a field in VASP, 3 runs (136 to 138 atoms): 1,172 to 1,485 s each on 16 vCPUs (AMD EPYC, Intel Xeon).", "r²SCAN+rVV10 force constants in VASP, 2 runs (136 atoms): 523 to 644 s each on 16 vCPUs (AMD EPYC, Intel Xeon).", "r²SCAN+rVV10 elastic constants in VASP, 6 runs (136 to 138 atoms): 794 to 1,250 s each on 16 vCPUs (AMD EPYC, Intel Xeon).", "HSE06 levels in VASP, 4 runs (136 to 138 atoms): 56 to 602 s each on 16 vCPUs (AMD EPYC).", "r²SCAN optical spectrum in VASP, 4 runs (136 to 138 atoms): 377 to 577 s each on 16 vCPUs (AMD EPYC, Intel Xeon).", "r²SCAN response to a field in VASP, with no result: 89 s on 16 vCPUs (AMD EPYC).", "r²SCAN response to a field in VASP (again, by damped steps, as the Born charges had missed their sum rule) (138 atoms): 1,313 s on 16 vCPUs (AMD EPYC).", "r²SCAN+rVV10 force constants in VASP, with no result: 1,030 s on 16 vCPUs (AMD EPYC)."]}